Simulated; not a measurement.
{"formula": "Li2CrTc3O8", "space_group": "R3m", "property": "Bader charges", "method": {"name": "r²SCAN+U (U = 1 eV on Cr), with Bader's analysis of the density", "program": "our DFT code", "known_error": "In our tests on over 100 crystals, our DFT code's and VASP's mean charges of an element differed by 0.01 e in the median, and by about 0.3 e at most, in perchlorates, where our DFT code's match a calculation with all the electrons."}, "notes": ["Sites are numbered by element in the order of the structure's list, and are given only where an element's atoms differ by 0.05 e or more.", "A Bader charge is not an oxidation state: in a salt it's usually smaller, and in an alloy it also counts how the atoms share the space.", "Our own script averages the atoms' charges, and gives any maximum of the density on a bond between two like atoms of a non-metal or metalloid to those atoms.", "The remaining notes are on the crystal's structure and ground state.", "r²SCAN+U can choose the wrong magnetic order, or give one to a crystal that really has none."], "caution": "The crystal's structure or ground state is in some doubt; see the notes after the results.", "structure": {"cell": {"a": 5.671, "c": 15.478}, "sites": [["Li", "3a", 0, 0, 0], ["Li", "3a", 0, 0, 0.2522], ["Cr", "3a", 0, 0, 0.6112], ["Tc", "9b", 0.1865, 0.8135, 0.4545], ["O", "3a", 0, 0, 0.3908], ["O", "3a", 0, 0, 0.8772], ["O", "9b", 0.1513, 0.8487, 0.6978], ["O", "9b", 0.178, 0.822, 0.1964]], "relaxed_in": "r²SCAN+U (U = 1 eV on Cr)", "starting_structure": "a guess, made by putting other elements into another crystal's structure, and relaxing or resizing it with learned potentials"}, "values": {"mean_charges_e": {"Li": 0.9, "Cr": 1.85, "Tc": 1.8, "O": -1.13}, "charges_of_unlike_sites_e": {"O1": -1.14, "O2": -1.01, "O3": -1.12, "O4": -1.18}, "mean_basin_volumes_Å3": {"Li": 3.0, "Cr": 7.8, "Tc": 10.4, "O": 12.3}}, "ground_state": {"method": "r²SCAN+U", "program": "our DFT code", "energy_above_hull_meV_per_atom": 0, "magnetic_order": "ferromagnetic"}, "notes_on_the_results": {"notes": ["The remaining notes are on the crystal's structure and ground state.", "The crystal's relaxation began in space group Cm with 14 atoms in the primitive cell, and ended within 0.03 Å of the higher symmetry of space group R3m.", "The crystal has moments on Tc, which has no U, and in our tests on such compounds so narrow a gap in r²SCAN+U was typically a seventh of HSE06's."]}, "run_times": {"this_property": ["Our DFT code, r²SCAN+U single point with Bader charges (14 atoms, 320 k-points, spin-polarised): 95 s on 4 vCPUs (AMD EPYC)."]}}